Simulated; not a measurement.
{"formula": "Fr3NaMn2Cl8", "space_group": "P-3m1", "property": "relaxed structure and formation energy", "method": {"name": "r²SCAN+U+rVV10 (U = 1.7 eV on Mn)", "program": "dft", "known_error": "On oxides and halides with a U in our tests, it missed measured formation enthalpies by 0.03 eV per atom and volumes by 2% on average."}, "notes": ["DFT took every step of the relaxation. No distortion of lower symmetry was looked for, except any that an order of spins or orbitals brings, so the crystal may be unstable against one.", "The values with spin–orbit coupling rest on a further run, with no atom moved and the spins started along c. All the others leave it out.", "The hull is built from a list of measured and predicted phases of these elements, in the same method. Most of those were relaxed by a learned potential and then loosely by DFT, which in a few left the potential's cell as it was.", "The energies of the metals with a U, and of O₂, F₂ and Cl₂, each have a shift that is fitted to measured formation enthalpies.", "A label such as Fr1 counts that element's sites, in the structure's order.", "The formation energy is relative to bcc Fr (a calculated form, as the solid has never been made), bcc Na, Mn's fitted energy and Cl₂'s fitted energy.", "Our list of phases has no other structure of this formula, so none was compared.", "Nearly all the compounds of Fr from which the hull is built are copies of like elements' compounds, so a missing competing phase is likelier than usual.", "Francium has no stable isotope, so this crystal is radioactive.", "In our tests on five chlorides and bromides, the gap in r²SCAN with a U was up to 1.5 eV too narrow.", "r²SCAN+U+rVV10 can choose the wrong magnetic order, or give one to a crystal that really has none."], "structure": {"cell": {"a": 7.346, "c": 9.716}, "sites": [["Fr", "1a", 0, 0, 0], ["Fr", "2d", "1/3", "2/3", 0.372], ["Na", "1b", 0, 0, 0.5], ["Mn", "2d", "1/3", "2/3", 0.7875], ["Cl", "2d", "1/3", "2/3", 0.025], ["Cl", "6i", 0.1647, 0.8353, 0.6826]], "relaxed_in": "r²SCAN+U+rVV10 (U = 1.7 eV on Mn)", "before_relaxation": {"source": "a guess, made by putting other elements into another crystal's structure, with its cell estimated from like compounds, by learned potentials and a fit to DFT's volumes", "space_group": "P-3m1", "cell": {"a": 7.543, "c": 9.771}, "sites": [["Fr", "1a", 0, 0, 0], ["Fr", "2d", "1/3", "2/3", 0.3606], ["Na", "1b", 0, 0, 0.5], ["Mn", "2d", "1/3", "2/3", 0.7782], ["Cl", "2d", "1/3", "2/3", 0.0166], ["Cl", "6i", 0.1665, 0.8335, 0.6766]]}}, "values": {"formation_energy_eV_per_atom": -1.966, "energy_above_hull_meV_per_atom": 46, "band_gap_eV": 4.55, "gap_is_direct": true, "least_direct_gap_eV": 4.55, "density_g_per_cm3": 3.97, "volume_Å3_per_atom": 32.44, "magnetic_order": "antiferromagnetic", "kind_of_order_is_decided_in_this_method": true, "net_moment_μB_per_formula_unit": 0.0, "formation_energy_with_spin_orbit_eV_per_atom": -1.966, "band_gap_with_spin_orbit_eV": 4.52, "dimensions_of_bonding": 3, "is_polar": false, "nearest_neighbours_Å": {"Mn–Cl": 2.31, "Na–Cl": 2.75, "Fr–Cl": 3.37}, "neighbours": {"Fr1": "12 Cl (6 at 3.73 and 6 at 4.25 Å) [distorted FrCl₁₂ icosahedron]", "Fr2": "10 Cl (1 at 3.37, 3 at 3.70 and 6 at 3.71 Å)", "Na": "6 Cl at 2.75 Å [NaCl₆ octahedron, angles 83 to 97°]", "Mn": "4 Cl (1 at 2.31 and 3 at 2.38 Å) [MnCl₄ tetrahedron, angles 103 to 115°]", "Cl1": "1 Mn at 2.31 Å and 4 Fr (1 at 3.37 and 3 at 4.25 Å)", "Cl2": "1 Mn at 2.38 Å, 1 Na at 2.75 Å and 4 Fr (1 at 3.70, 2 at 3.71 and 1 at 3.73 Å)"}, "lowest_mixture_of_other_formulas": [{"formula": "FrMnCl3", "space_group": "R-3m", "share_of_atoms": 0.714, "formation_energy_eV_per_atom": -1.957, "structure_is_by_analogy": true}, {"formula": "FrCl", "space_group": "Pm-3m", "share_of_atoms": 0.143, "formation_energy_eV_per_atom": -2.21, "structure_is_by_analogy": true}, {"formula": "NaCl", "space_group": "Fm-3m", "share_of_atoms": 0.143, "formation_energy_eV_per_atom": -2.091, "structure_is_from": "the Materials Project"}], "energy_above_that_mixture_meV_per_atom": 46}, "notes_on_the_results": {"notes": ["The lowest orders that were compared lie within 1 meV per magnetic atom of each other, so in this method the crystal would order only below about 10 K, if at all, unless other pairs of spins couple more strongly.", "Through its 6 Cl, Na shares corners with 6 Mn. Through its 4 Cl, Mn shares corners with 3 Na. That count leaves out Fr.", "The relaxed crystal is itself among the listed phases, one built by analogy with a form of Cs₃NaMn₂Cl₈.", "Occupations of the d shells' natural orbitals, out of 1 for each spin, with U = 1.7 eV on Mn: Mn, majority 1.00 × 2, 0.99 × 3 and minority 0.08 × 3, 0.04 × 2.", "The band gap is direct, at Γ. The valence bands are as high at A, to within 0.01 eV."]}, "run_times": {"relaxation_and_ground_state": ["r²SCAN+U+rVV10 single point, 7 runs (spin-polarised): from 34 s (14 atoms, 18 k-points, light settings) to 2.1 min (14 atoms, 18 k-points) on 4 vCPUs (Intel Xeon), summing to 6.4 min.", "r²SCAN+U+rVV10 single point, 6 runs (spin-polarised): from 35 s (28 atoms, 16 k-points, light settings) to 47 s (14 atoms, 100 k-points) on 16 vCPUs (Intel Xeon), summing to 3.9 min.", "r²SCAN+U+rVV10 relaxation (14 atoms, 18 k-points, spin-polarised, 7 steps): 61 s on 16 vCPUs (AMD EPYC).", "r²SCAN+U+rVV10 single point with band energies, 2 runs (14 atoms, 100 k-points, spin-polarised): 58 s (bands at 6 k-points) and 98 s (bands at 24 k-points) on 16 vCPUs (Intel Xeon).", "r²SCAN+U+rVV10 single point with band energies (14 atoms, 18 k-points, bands at 8 k-points, spin-polarised): 1.8 min on 4 vCPUs (Intel Xeon).", "r²SCAN+U+rVV10+SOC single point with band energies (14 atoms, 18 k-points, bands at 8 k-points): 2.7 min on 16 vCPUs (Intel Xeon).", "Together these used 3.3 vCPU-hours."]}}